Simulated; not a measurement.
{"formula": "Hf4O", "space_group": "Fdd2", "property": "plasma frequency and Fermi velocity", "method": {"name": "r²SCAN", "program": "The DFT code and BoltzTraP2 26.3.1", "known_error": "In our tests on 28 metals, its plasma frequencies missed the measured ones by 13% in the median and were mostly too high, most of all in the magnets Fe and FeSn, at 1.7 and 2.6 times the measured."}, "notes": ["BoltzTraP2 interpolated the bands from 200 irreducible k-points. The sums over the Fermi surface are at 300 K, without spin–orbit coupling. The plasma frequency is Drude's, unscreened. All electrons are taken to have one mean free path λ, which isn't calculated. Correlations that make electrons heavier are left out."], "values": {"plasma_frequency_eV": 3.04, "rms_fermi_velocity_1e5_m_per_s": 4.0, "resistivity_times_mean_free_path_1e-16_ohm_m2": 21.7, "lowest_plasma_frequency_eV": 2.43, "highest_plasma_frequency_eV": 3.74, "resistivity_times_mean_free_path_along_best_axis_1e-16_ohm_m2": 14.3, "resistivity_times_mean_free_path_along_worst_axis_1e-16_ohm_m2": 33.6}, "structure": {"cell": {"a": 10.141, "b": 11.18, "c": 6.442}, "sites": [["Hf", "16b", 0.1228, 0.1674, 0], ["Hf", "16b", 0.1236, 0.165, 0.5053], ["O", "8a", 0, 0, 0.4972]], "relaxed_in": "r²SCAN", "starting_structure": "a calculated one from the Alexandria database"}, "ground_state": {"method": "r²SCAN", "program": "dft", "energy_above_hull_meV_per_atom": 11, "magnetic_order": "none"}, "notes_on_the_results": {"notes": ["The plasma frequency is 3.74 eV along a, 2.78 along b and 2.43 along c, with a root mean square of 3.04. On their own k-mesh, these sums have 0.40 states per eV and atom at the Fermi level.", "The resistivity times λ is 14.3 × 10⁻¹⁶ Ω m² along a, 25.8 along b and 33.6 along c, with a harmonic mean of 21.7.", "The remaining notes are on the crystal's structure and ground state.", "Another structure of this formula, one built by analogy with a form of Zr₄O, in space group R-3, lies 8 meV per atom below the crystal."]}, "run_times": {"this_property": ["r²SCAN single point with band energies, 3 runs (10 atoms, 256 k-points): from 24 s (bands at 83 k-points) to 37 s (bands at 320 k-points) on 16 vCPUs (AMD EPYC), summing to 85 s.", "BoltzTraP2, band interpolation and Boltzmann transport, 2 runs (10 atoms, 5 bands): 4 s (83 irreducible k-points) and 4 s (200 irreducible k-points) on 4 vCPUs (AMD EPYC).", "Together these used 23 vCPU-minutes."]}}